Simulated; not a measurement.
{"material": "In(101) on Mo₂B(101) (CuAl₂ structure)", "family": "metal films on borides", "design": {"metal": "In(101)", "substrate": "Mo2B(101)"}, "interface": "In(101) on Mo₂B(101) (CuAl₂ structure)", "metal_structure": "body-centred tetragonal", "model": "A clean film on a clean face, at 0 K. It is strained to a common cell with at least six of its atoms to a layer, and never to a smaller one or a multiple of that, even where the two lattices match, so it usually meets the face at many different sites. The work of adhesion is the work to part them, or twice the metal's surface energy if that is less. The contact angle follows from it by the Young–Dupré equation.", "method": "r²SCAN+rVV10 with PAW at 450 eV, in the DFT code. The learned potential PET-MAD searched for the face's reconstruction and the film's placing, and DFT relaxed the lowest that it found, with the ceramic's lower half held and the film's outer layers rigid. There is no dipole correction. Each material's crystal and surface energy, and an insulator's band edges, were calculated once beforehand, and aren't among this design's timed runs.", "check_against_measurements": {"summary": "The work of adhesion was compared with published wetting, mostly read at second hand (Samsonov 1973, Passerone 2006 and 2007, and others). Nearly all is of liquid drops, whose works were divided by 0.78, the median ratio of the liquids' measured tensions to the calculated surface energies. On 18 pairs, changes were 1.21 J/m² off, against 1.36 for predicting none. All 18 were calculated to wet fully, though 13 were measured at over 90°, perhaps on oxidised faces. Each value is then twice the metal's surface energy, whatever the substrate. With one disputed pair, Cu on TiB₂, the method is no better than predicting no change. The height is unchecked. Those pairs are all on TiB₂, ZrB₂ and HfB₂, so the other borides are unchecked, as are films of Sb, Bi and compounds.", "properties": {"work of adhesion": {"bar": "missed, with an error in a change of 1.21 J/m² where at most 0.45 was allowed, and 55% of signs right where 80% were needed", "least_change_taken_as_resolved": "1.3 J/m²"}}}, "work_of_adhesion_J_per_m2": 1.03, "work_to_part_J_per_m2": 2.86, "work_to_part_before_sides_relax_J_per_m2": 3.16, "work_to_part_by_PET_MAD_J_per_m2": 2.29, "given_back_as_sides_relax_J_per_m2": {"film": 0.19, "ceramic": 0.11}, "contact_angle_degrees": 0, "metal_surface_energy_J_per_m2": 0.52, "ceramic_surface_energy_mean_of_both_faces_J_per_m2": 3.54, "first_layer_above_highest_ceramic_atom_angstrom": 1.95, "first_layer_to_nearest_ceramic_atom": {"In–Mo": {"least_angstrom": 2.75, "mean_angstrom": 2.85, "film_atoms": 11, "film_atoms_near_the_least": 11, "near_means_within_angstrom": 0.35}, "In–B": {"least_angstrom": 2.4, "mean_angstrom": 2.97, "film_atoms": 11, "film_atoms_near_the_least": 3, "near_means_within_angstrom": 0.35}}, "in_the_top_angstrom_of_a_cell_of_the_bare_face": "2 Mo and 1 B", "area_angstrom2": 100.7, "film_principal_strains": [0.0043, -0.0404], "angle_as_laid_between_film_shortest_in_plane_bond_and_face_shortest_repeat_degrees": 21.9, "k_mesh": [5, 2, 1], "crystals": ["Mo₂B is indexed in I4/mcm, with a = 5.530 Å, c = 4.740 Å, as DFT relaxed it. It started from the Crystallography Open Database's entry 1511240, which PET-MAD relaxed first."], "structure_relaxed_by_PET_MAD": {"cell_angstrom": [[3.344, 4.404, 0.0], [-12.83, 13.213, 0.0], [0.0, 0.0, 30.815]], "elements": ["Mo", "Mo", "Mo", "Mo", "Mo", "B", "B", "B", "B", "B", "Mo", "Mo", "Mo", "Mo", "Mo", "Mo", "Mo", "Mo", "Mo", "Mo", "B", "B", "B", "B", "B", "Mo", "Mo", "Mo", "Mo", "Mo", "Mo", "Mo", "Mo", "Mo", "Mo", "B", "B", "B", "B", "B", "Mo", "Mo", "Mo", "Mo", "Mo", "Mo", "Mo", "Mo", "Mo", "Mo", "B", "B", "B", "B", "B", "Mo", "Mo", "Mo", "Mo", "Mo", "Mo", "Mo", "Mo", "Mo", "Mo", "B", "B", "B", "B", "B", "Mo", "Mo", "Mo", "Mo", "Mo", "Mo", "Mo", "Mo", "Mo", "Mo", "B", "B", "B", "B", "B", "Mo", "Mo", "Mo", "Mo", "Mo", "In", "In", "In", "In", "In", "In", "In", "In", "In", "In", "In", "In", "In", "In", "In", "In", "In", "In", "In", "In", "In", "In", "In", "In", "In", "In", "In", "In", "In", "In", "In", "In", "In", "In", "In", "In", "In", "In", "In", "In", "In", "In", "In", "In"], "positions_angstrom": [[-6.706, 13.327, 5.5], [-11.278, 13.327, 5.5], [0.323, 4.518, 5.5], [-4.249, 4.518, 5.5], [-5.477, 8.922, 5.5], [-5.694, 11.248, 5.777], [-10.266, 11.248, 5.777], [1.335, 2.44, 5.777], [0.107, 6.844, 5.777], [-4.465, 6.844, 5.777], [-3.307, 10.623, 5.97], [-7.879, 10.623, 5.97], [-9.107, 15.027, 5.97], [-0.85, 1.814, 5.97], [-2.078, 6.218, 5.97], [-7.796, 8.277, 7.101], [-9.024, 12.681, 7.101], [2.578, 3.872, 7.101], [-1.995, 3.872, 7.101], [-3.223, 8.277, 7.101], [-6.686, 12.009, 7.365], [-11.258, 12.009, 7.365], [0.343, 3.2, 7.365], [-0.885, 7.604, 7.365], [-5.458, 7.604, 7.365], [-5.604, 9.994, 7.744], [-6.832, 14.398, 7.744], [-11.404, 14.398, 7.744], [0.197, 5.589, 7.744], [-4.375, 5.589, 7.744], [-3.326, 10.659, 8.937], [-7.898, 10.659, 8.937], [-9.126, 15.063, 8.937], [-0.869, 1.85, 8.937], [-2.097, 6.254, 8.937], [-7.984, 13.006, 9.232], [-12.557, 13.006, 9.232], [-0.955, 4.197, 9.232], [-2.183, 8.601, 9.232], [-6.756, 8.601, 9.232], [-5.698, 12.447, 9.521], [-10.27, 12.447, 9.521], [1.331, 3.638, 9.521], [-3.241, 3.638, 9.521], [-4.47, 8.042, 9.521], [-5.659, 10.103, 10.762], [-6.893, 14.509, 10.779], [-11.463, 14.506, 10.783], [0.142, 5.699, 10.76], [-4.432, 5.701, 10.767], [-3.329, 9.495, 10.955], [-7.904, 9.494, 10.945], [-9.135, 13.906, 10.979], [2.47, 5.087, 10.962], [-2.1, 5.085, 10.93], [-6.818, 7.452, 11.352], [-8.051, 11.862, 11.353], [-9.27, 16.264, 11.366], [-1.02, 3.048, 11.351], [-2.251, 7.456, 11.343], [-5.788, 12.585, 12.503], [-10.359, 12.595, 12.535], [1.234, 3.779, 12.523], [-3.342, 3.794, 12.498], [-4.564, 8.184, 12.505], [-4.718, 10.551, 12.964], [-9.289, 10.58, 12.976], [-10.518, 14.983, 12.987], [1.066, 6.149, 12.951], [-3.493, 6.173, 12.97], [-6.967, 9.869, 13.111], [-8.182, 14.299, 13.177], [0.045, 1.069, 13.158], [-1.188, 5.488, 13.089], [-2.394, 9.883, 13.143], [-6.877, 7.537, 14.414], [-8.064, 11.948, 14.416], [-9.309, 16.378, 14.455], [-1.113, 3.159, 14.37], [-2.273, 7.579, 14.399], [-5.735, 11.292, 14.358], [-10.268, 11.331, 14.445], [1.288, 2.52, 14.412], [0.042, 6.909, 14.345], [-4.48, 6.909, 14.4], [-4.738, 9.238, 14.876], [-5.815, 13.675, 14.85], [-10.52, 13.704, 14.895], [0.963, 4.859, 14.879], [-3.385, 4.895, 14.872], [-7.421, 20.41, 16.997], [-6.359, 23.228, 16.391], [-9.634, 24.759, 16.761], [-11.952, 27.42, 16.43], [-15.061, 29.095, 16.765], [-17.666, 31.574, 16.486], [-10.538, 22.06, 16.974], [-12.946, 24.603, 17.004], [-15.868, 26.244, 17.116], [-14.738, 32.796, 17.206], [-17.197, 34.423, 17.344], [-10.547, 19.015, 19.403], [-10.106, 22.141, 19.933], [-12.779, 24.126, 19.952], [-15.388, 26.11, 20.003], [-18.12, 28.134, 20.113], [-20.816, 30.221, 20.169], [-13.184, 20.969, 19.791], [-12.449, 27.357, 19.495], [-15.108, 29.332, 19.799], [-17.722, 31.337, 19.565], [-7.549, 20.156, 19.943], [-9.884, 17.192, 22.616], [-9.531, 20.395, 22.616], [-12.168, 22.397, 22.616], [-14.804, 24.399, 22.616], [-17.441, 26.401, 22.616], [-20.078, 28.403, 22.616], [-9.177, 23.598, 22.616], [-11.814, 25.6, 22.616], [-14.451, 27.602, 22.616], [-17.087, 29.604, 22.616], [-19.724, 31.606, 22.616], [-8.844, 18.828, 25.315], [-8.49, 22.032, 25.315], [-11.127, 24.034, 25.315], [-13.764, 26.036, 25.315], [-16.4, 28.038, 25.315], [-19.037, 30.04, 25.315], [-11.48, 20.83, 25.315], [-14.117, 22.832, 25.315], [-16.754, 24.834, 25.315], [-19.391, 26.836, 25.315], [-18.683, 33.243, 25.315]]}, "structure_relaxed_by_DFT": {"cell_angstrom": [[3.344, 4.404, 0.0], [-12.83, 13.213, 0.0], [0.0, 0.0, 30.815]], "elements": ["Mo", "Mo", "Mo", "Mo", "Mo", "B", "B", "B", "B", "B", "Mo", "Mo", "Mo", "Mo", "Mo", "Mo", "Mo", "Mo", "Mo", "Mo", "B", "B", "B", "B", "B", "Mo", "Mo", "Mo", "Mo", "Mo", "Mo", "Mo", "Mo", "Mo", "Mo", "B", "B", "B", "B", "B", "Mo", "Mo", "Mo", "Mo", "Mo", "Mo", "Mo", "Mo", "Mo", "Mo", "B", "B", "B", "B", "B", "Mo", "Mo", "Mo", "Mo", "Mo", "Mo", "Mo", "Mo", "Mo", "Mo", "B", "B", "B", "B", "B", "Mo", "Mo", "Mo", "Mo", "Mo", "Mo", "Mo", "Mo", "Mo", "Mo", "B", "B", "B", "B", "B", "Mo", "Mo", "Mo", "Mo", "Mo", "In", "In", "In", "In", "In", "In", "In", "In", "In", "In", "In", "In", "In", "In", "In", "In", "In", "In", "In", "In", "In", "In", "In", "In", "In", "In", "In", "In", "In", "In", "In", "In", "In", "In", "In", "In", "In", "In", "In", "In", "In", "In", "In", "In"], "positions_angstrom": [[-6.706, 13.327, 5.5], [-11.278, 13.327, 5.5], [0.323, 4.518, 5.5], [-4.249, 4.518, 5.5], [-5.477, 8.922, 5.5], [-5.694, 11.248, 5.777], [-10.266, 11.248, 5.777], [1.335, 2.44, 5.777], [0.107, 6.844, 5.777], [-4.465, 6.844, 5.777], [-3.307, 10.623, 5.97], [-7.879, 10.623, 5.97], [-9.107, 15.027, 5.97], [-0.85, 1.814, 5.97], [-2.078, 6.218, 5.97], [-7.796, 8.277, 7.101], [-9.024, 12.681, 7.101], [2.578, 3.872, 7.101], [-1.995, 3.872, 7.101], [-3.223, 8.277, 7.101], [-6.686, 12.009, 7.365], [-11.258, 12.009, 7.365], [0.343, 3.2, 7.365], [-0.885, 7.604, 7.365], [-5.458, 7.604, 7.365], [-5.604, 9.994, 7.744], [-6.832, 14.398, 7.744], [-11.404, 14.398, 7.744], [0.197, 5.589, 7.744], [-4.375, 5.589, 7.744], [-3.326, 10.659, 8.937], [-7.898, 10.659, 8.937], [-9.126, 15.063, 8.937], [-0.869, 1.85, 8.937], [-2.097, 6.254, 8.937], [-7.984, 13.006, 9.232], [-12.557, 13.006, 9.232], [-0.955, 4.197, 9.232], [-2.183, 8.601, 9.232], [-6.756, 8.601, 9.232], [-5.698, 12.447, 9.521], [-10.27, 12.447, 9.521], [1.331, 3.638, 9.521], [-3.241, 3.638, 9.521], [-4.47, 8.042, 9.521], [-5.653, 10.088, 10.766], [-6.89, 14.501, 10.791], [-11.452, 14.497, 10.787], [0.148, 5.686, 10.765], [-4.429, 5.687, 10.773], [-3.312, 9.482, 10.943], [-7.89, 9.479, 10.929], [-9.116, 13.89, 10.962], [2.49, 5.076, 10.941], [-2.087, 5.074, 10.922], [-6.83, 7.431, 11.338], [-8.057, 11.843, 11.344], [-9.278, 16.252, 11.358], [-1.032, 3.033, 11.337], [-2.252, 7.44, 11.334], [-5.779, 12.544, 12.492], [-10.347, 12.564, 12.525], [1.247, 3.744, 12.502], [-3.331, 3.75, 12.489], [-4.551, 8.143, 12.491], [-4.717, 10.518, 12.952], [-9.284, 10.551, 12.964], [-10.516, 14.956, 12.987], [1.075, 6.123, 12.939], [-3.487, 6.139, 12.967], [-6.972, 9.848, 13.102], [-8.178, 14.28, 13.176], [0.055, 1.051, 13.14], [-1.182, 5.465, 13.091], [-2.385, 9.86, 13.138], [-6.84, 7.532, 14.374], [-8.061, 11.939, 14.39], [-9.28, 16.382, 14.415], [-1.074, 3.141, 14.35], [-2.248, 7.564, 14.366], [-5.729, 11.263, 14.349], [-10.261, 11.322, 14.438], [1.301, 2.519, 14.401], [0.066, 6.89, 14.35], [-4.466, 6.902, 14.396], [-4.746, 9.2, 14.852], [-5.872, 13.632, 14.824], [-10.536, 13.674, 14.885], [0.983, 4.833, 14.852], [-3.419, 4.856, 14.869], [-7.411, 20.382, 16.906], [-6.391, 23.218, 16.429], [-9.573, 24.786, 16.787], [-11.976, 27.401, 16.393], [-15.035, 29.067, 16.732], [-17.673, 31.581, 16.491], [-10.511, 22.097, 16.916], [-12.913, 24.534, 16.941], [-15.817, 26.186, 17.099], [-14.728, 32.737, 17.118], [-17.166, 34.426, 17.324], [-10.546, 19.011, 19.534], [-10.129, 22.168, 19.851], [-12.767, 24.158, 19.866], [-15.391, 26.143, 19.969], [-18.099, 28.147, 20.014], [-20.823, 30.25, 20.111], [-13.173, 20.989, 19.777], [-12.404, 27.351, 19.473], [-15.071, 29.345, 19.71], [-17.693, 31.371, 19.594], [-7.547, 20.179, 19.833], [-9.884, 17.175, 22.548], [-9.53, 20.378, 22.548], [-12.167, 22.38, 22.548], [-14.804, 24.382, 22.548], [-17.441, 26.384, 22.548], [-20.078, 28.386, 22.548], [-9.177, 23.582, 22.548], [-11.814, 25.584, 22.548], [-14.45, 27.586, 22.548], [-17.087, 29.588, 22.548], [-19.724, 31.59, 22.548], [-8.843, 18.812, 25.247], [-8.49, 22.015, 25.247], [-11.126, 24.017, 25.247], [-13.763, 26.019, 25.247], [-16.4, 28.021, 25.247], [-19.037, 30.023, 25.247], [-11.48, 20.814, 25.247], [-14.117, 22.816, 25.247], [-16.754, 24.818, 25.247], [-19.39, 26.82, 25.247], [-18.683, 33.226, 25.247]]}, "work_of_adhesion_is_capped": "The calculated work to part is larger than the metal's own work of cohesion, so the work of adhesion is the latter. The work to part is the interface's, and a margin of under about 0.1 J/m² doesn't settle which would break first.", "run_times": ["search of a film's placings with PET-MAD (134 atoms): 125 s on 16 vCPUs (AMD EPYC).", "r²SCAN+rVV10 relaxation of a slab, 5 runs (44 to 134 atoms): 49 to 325 s each on 16 vCPUs (AMD EPYC, Intel Xeon)."]}